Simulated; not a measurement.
{"formula": "CeN", "space_group": "Fm-3m", "property": "relaxed structure and ground state", "method": {"name": "r²SCAN+D3", "program": "dft", "in_general": "The crystal is relaxed with density functional theory in a plane-wave PAW code, using r²SCAN+D3, with spin. That is r²SCAN, a meta-GGA functional, with the D3(BJ) correction for dispersion forces. DFT starts from a learned potential's guess (PET-MAD or PET-OMat) where that lies near the starting structure, and from the starting structure too where the guess goes far. A few collinear magnetic orders are tried wherever a moment survives, and the relaxation keeps the starting symmetry unless such an order lowers it. All this is at 0 K, for perfectly ordered crystals, without zero-point energy, spin–orbit coupling or a Hubbard U. D3 adds an attraction between pairs of atoms, whose strength goes by their elements and their numbers of neighbours. It is used with Becke–Johnson damping and without its three-body term. D4 has one, but its pair terms differ too, since they depend on charges and have other fitted numbers. In the binding between layers, chains or molecules, that difference outweighed the triples in about half of 38 crystals that we compared. For some elements the pairs' strength can change abruptly with the number of neighbours, which put steps of up to 75 meV per atom in the energies of their measured crystals as we scaled the cells. Such steps turned up with Cr, Mn, Fe, Co, Ni, Ge, Mo, Tc, Ru, Pd, In, Sn, W, Re, Tl and Pb, though seldom with some of them."}, "notes": ["r²SCAN leaves the 4f electron of trivalent Ce at the Fermi level, which can make an insulator a metal. A partly filled 4f shell has several states in r²SCAN, and a calculation can end in one that is up to 0.1 eV per atom above the lowest."], "structure": {"cell": {"a": 5.057}, "sites": [["Ce", "4a", 0, 0, 0], ["N", "4b", 0.5, 0.5, 0.5]], "relaxed_in": "r²SCAN+D3", "starting_structure": "a measured one from the Crystallography Open Database", "before_relaxation": {"space_group": "Fm-3m", "cell": {"a": 5.011}, "sites": [["Ce", "4a", 0, 0, 0], ["N", "4b", 0.5, 0.5, 0.5]]}}, "values": {"volume_Å3_per_atom": 16.17, "density_g_per_cm3": 7.92, "formation_energy_eV_per_atom": -1.733, "band_gap_eV": 0.0, "magnetic_order": "ferromagnetic", "net_spin_moment_μB_per_formula_unit": 0.67, "largest_atomic_spin_moment_μB": 0.57}, "measured": ["Measured at an unlisted temperature: a = 5.011 Å (Wyckoff, Crystal Structures, volume 1, 1963; COD 9008612). The relaxed volume is 2.8% larger."], "notes_on_the_results": {"notes": ["Relaxed CeN: space group Fm-3m, 2 atoms in the primitive cell, 16.17 Å³ per atom, 7.92 g/cm³", "Neighbours: Ce has 6 N at 2.53 Å and 12 Ce at 3.58 Å [CeN₆ octahedron]. N has 6 Ce at 2.53 Å.", "Formation energy: −1.733 eV per atom, from fcc Ce (space group Fm-3m) and N₂ molecules.", "Magnetism: ferromagnetic, with a net moment of 0.67 μB per formula unit (μ₀M = 0.242 T). The pairs that N bridges at over 140° are Ce–N–Ce at 5.06 Å (180°). The moments within atomic spheres, whose radii are about 0.4 of each atom's shortest bond and so grow with it, are Ce 0.57, N −0.05 μB.", "This is the lowest state found from seven collinear starts. On the structure relaxed from parallel spins, rougher runs with fewer k-points give the states these energies in meV per Ce, by the share of Ce–Ce pairs that are opposed: parallel, 0; 1/3 at 3.58 Å and 1/3 at 5.06 Å, +5.7; half at 3.58 Å and 2/3 at 5.06 Å, +11.2; 2/3 at 3.58 Å and none at 5.06 Å, +15.4; half at 3.58 Å and all at 5.06 Å, +15.9. With each relaxed and with the full k-points, the best other state lies 5.5 meV per Ce higher. The list leaves out further states, from +16.7 up.", "Band gap (r²SCAN+D3): none, so it is a metal. The density of states at the Fermi level, averaged over about 0.1 eV, is 0.89 per eV per atom. Its spin polarisation is 65%, in favour of the majority spin."]}, "run_times": {"this_calculation": ["r²SCAN+D3 single point, 8 runs: from 2 s (2 atoms, 7×7×7 k-mesh, spin-polarised) to 28 s (8 atoms, 432 k-points, spin-polarised, light settings) on 4 vCPUs (AMD EPYC), summing to 1.9 min.", "r²SCAN+D3 single point (8 atoms, 2,048 k-points, spin-polarised): 38 s on 16 vCPUs (AMD EPYC).", "r²SCAN+D3 relaxation, 3 runs (2 atoms, spin-polarised): from 27 s (14×14×14 k-mesh, 5 steps) to 36 s (8,192 k-points, 4 steps) on 4 vCPUs (AMD EPYC), summing to 93 s.", "r²SCAN+D3 relaxation, 2 runs (spin-polarised, 5 steps): 37 s (8 atoms, 288 k-points) and 50 s (4 atoms, 4,096 k-points) on 16 vCPUs (AMD EPYC).", "r²SCAN+D3 single point with band energies (2 atoms, 8,192 k-points, bands at 199 k-points, spin-polarised): 15 s on 4 vCPUs (AMD EPYC).", "s-dftd3, D3 dispersion energies at several volumes (2 atoms): 1 s on 4 vCPUs (AMD EPYC).", "Together these used 48 vCPU-minutes."]}}